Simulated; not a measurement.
{"formula": "SrFeSbO5", "space_group": "C2/c", "property": "magnetic ground state among collinear orders", "method": {"name": "r²SCAN+U (U = 2.5 eV on Fe)", "program": "dft", "known_error": "On oxides and halides with a U in our tests, it told rightly whether a magnet has a net moment or is an antiferromagnet in 158 of 184, missed measured ordered moments by 0.3 μB on average, and gave an order to 10 of 11 that really have none. Its competing phases and elements may have used one too. Put on one zero, their energies agreed within 0.13 meV per atom in nine of ten, but about one magnetic run in fifty ended in another state."}, "notes": ["The moments are spins alone, and a site's is that within a sphere whose radius is about 0.4 of its atom's shortest bond.", "A label such as O2 counts that element's sites, in the structure's order.", "The values with spin–orbit coupling rest on a further run, with no atom moved and the spins started along c. All the others leave it out.", "In our tests on oxides, the gap in r²SCAN with a U missed measured ones by 0.5 eV on average, and was about as often too wide as too narrow."], "caution": "Some of these results are doubtful; see the notes after them.", "structure": {"cell": {"a": 6.887, "b": 9.395, "c": 7.4, "beta": 113.45}, "sites": [["Sr", "4e", 0, 0.3328, 0.25], ["Fe", "4e", 0, 0.6869, 0.25], ["Sb", "4a", 0, 0, 0], ["O", "4e", 0, 0.0696, 0.25], ["O", "8f", 0.0979, 0.1963, 0.5974], ["O", "8f", 0.1994, 0.4416, 0.9185]], "relaxed_in": "r²SCAN+U (U = 2.5 eV on Fe)", "starting_structure": "a calculated one from the Alexandria database"}, "values": {"magnetic_order": "antiferromagnetic", "kind_of_order_is_decided_in_this_method": true, "net_moment_μB_per_formula_unit": 0.0, "site_moments_μB": {"Fe": [3.79, -3.79], "O2": [0.13, -0.13], "O3": [0.14, -0.14]}, "with_spin_orbit": {"sizes_of_spin_moments_μB": {"Fe": 3.78}}, "without_it_on_the_same_k_points": {"sizes_of_spin_moments_μB": {"Fe": 3.79}}, "list_of_orders": [{"order": "the ground state's order (spins opposed in all of the Fe–Fe pairs at 4.10 Å and none at 5.10 Å)", "energy_meV_per_magnetic_atom": -18.2}, {"order": "spins opposed in half of the Fe–Fe pairs at 4.10 Å and half at 5.10 Å", "energy_meV_per_magnetic_atom": -15.2}, {"order": "spins opposed in none of the Fe–Fe pairs at 4.10 Å and all at 5.10 Å", "energy_meV_per_magnetic_atom": -13.3}, {"order": "spins opposed in all of the Fe–Fe pairs at 4.10 Å and half at 5.10 Å", "energy_meV_per_magnetic_atom": -11.5}, {"order": "parallel spins", "energy_meV_per_magnetic_atom": 0}]}, "ground_state": {"method": "r²SCAN+U", "program": "dft", "energy_above_hull_meV_per_atom": 18}, "notes_on_the_results": {"notes": ["By their coarse meshes of k-points, the list's energies can be several meV off.", "In a separate calculation of its elastic constants at 0 K, a strain lowered the structure's energy, so it came out mechanically unstable. These values are for it undistorted.", "Spins are opposed in all of the Fe–Fe pairs at 4.10 Å and in none at 5.10 Å. The spins form alternating (100) layers, 3.2 Å apart.", "This is the lowest state found from 11 collinear starts. The list's distances and energies, per Fe, are from rougher runs with fewer k-points, on the structure relaxed from parallel spins. With the full k-points, and relaxed only where that promised a gain, this state lies 18.1 meV per Fe below parallel spins. Relaxing this order promised next to no gain, so its structure is the one to which the parallel start relaxed. The list leaves out further states, from −10.0 up."]}}